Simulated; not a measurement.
{"formula": "Y12Ni5Al", "space_group": "Immm", "property": "electric field gradients and quadrupole couplings", "method": {"name": "r²SCAN", "program": "our DFT code", "known_error": "In our tests on 74 crystals, 83 quadrupole couplings of various elements lay typically 10% from the measured ones, and within 25% four times in five, though small ones can be far off."}, "notes": ["The gradients are for atoms at rest. Vzz is the tensor's principal value of largest size. A coupling is the size of eQVzz/h, for the isotope's tabulated quadrupole moment Q (Stone, IAEA, INDC(NDS)-0833, 2021). A site's number counts its element's sites in the structure's order."], "caution": "Some of these results are doubtful; see the notes after them.", "structure": {"cell": {"a": 9.364, "b": 9.608, "c": 9.852}, "sites": [["Y", "8l", 0, 0.1902, 0.2118], ["Y", "8m", 0.3042, 0, 0.3249], ["Y", "8n", 0.2974, 0.183, 0], ["Ni", "2a", 0, 0, 0], ["Ni", "4g", 0, 0.3649, 0], ["Ni", "4j", 0.5, 0, 0.1236], ["Al", "2c", 0.5, 0.5, 0]], "relaxed_in": "r²SCAN", "starting_structure": "a calculated one from the Alexandria database"}, "values": {"sites": {"Y1": {"Vzz_1e21_V_per_m2": 3.81, "asymmetry": 0.32}, "Y2": {"Vzz_1e21_V_per_m2": 1.18, "asymmetry": 0.4}, "Y3": {"Vzz_1e21_V_per_m2": -5.93, "asymmetry": 0.05}, "Ni1": {"Vzz_1e21_V_per_m2": -5.9, "asymmetry": 0.31, "isotope": "61Ni", "quadrupole_coupling_size_MHz": 23.1, "highest_NQR_line_MHz": 11.7}, "Ni2": {"Vzz_1e21_V_per_m2": 8.32, "asymmetry": 0.64, "isotope": "61Ni", "quadrupole_coupling_size_MHz": 32.6, "highest_NQR_line_MHz": 17.4}, "Ni3": {"Vzz_1e21_V_per_m2": 6.54, "asymmetry": 0.9, "isotope": "61Ni", "quadrupole_coupling_size_MHz": 25.6, "highest_NQR_line_MHz": 14.5}, "Al": {"Vzz_1e21_V_per_m2": 0.67, "asymmetry": 0.29, "Vzz_axis": "along b", "isotope": "27Al", "quadrupole_coupling_size_MHz": 2.39, "highest_NQR_line_MHz": 0.706}}}, "ground_state": {"method": "r²SCAN", "program": "our DFT code", "energy_above_hull_meV_per_atom": 0, "magnetic_order": "none"}, "notes_on_the_results": {"notes": ["By Löwdin's projections, Al's p orbital along the axis of Vzz holds 0.94 electrons, and the two across it 0.93 each on average. These counts move charge from anions to cations, so they compare only between sites with like neighbours, and to about 0.03 electron. In our tests an imbalance of under 0.2 electron followed the gradient poorly.", "The gradient at Ni1, Ni2 and Ni3 is less sure than the known error says. In our repeats of gradients over 0.3 × 10²¹ V/m² that passed our other checks, our DFT code's and VASP's sizes differed by over a quarter at 17 of 48 sites of Ni and 12 of 44 of Ir, against 4% of all others.", "At Y1, Y2, Y3, Ni1, Ni2 and Ni3, a coarser mesh of k-points may change the gradient by up to a quarter, or by 0.04 × 10²¹ V/m² where it is small.", "Where the asymmetry is near 1, Vzz's sign and axis say little."]}, "run_times": {"this_property": ["Our DFT code, r²SCAN single point with electric field gradients, 2 runs (18 atoms): 22 s (6×6×6 k-mesh) and 48 s (500 k-points) on 16 vCPUs (AMD EPYC).", "Our DFT code, r²SCAN single point (18 atoms, 6×6×6 k-mesh): 26 s on 16 vCPUs (AMD EPYC).", "Together these used 26 vCPU-minutes."]}}